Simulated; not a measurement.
{"formula": "H2SO5", "space_group": "Pbca", "property": "electric field gradients and quadrupole couplings", "method": {"name": "r²SCAN+rVV10", "program": "dft", "known_error": "In our tests on 74 crystals, 83 quadrupole couplings of various elements lay typically 10% from the measured ones, and within 25% four times in five, though small ones can be far off."}, "notes": ["The gradients are for atoms at rest. Vzz is the tensor's principal value of largest size. A coupling is the size of eQVzz/h, for the isotope's tabulated quadrupole moment Q (Stone, IAEA, INDC(NDS)-0833, 2021). A site's number counts its element's sites in the structure's order.", "Our tests had no ²H. Where water or a CH₃, NH₃ or NH₄ group turns, a measured coupling is an average, and can be far smaller.", "The remaining notes are on the crystal's structure and ground state.", "In a crystal of molecules, the gap in r²SCAN+rVV10 was typically 35 to 45% narrower than by G₀W₀ in our tests."], "caution": "Some of these results are doubtful; see the notes after them.", "values": {"sites": {"H1": {"Vzz_1e21_V_per_m2": 2.91, "asymmetry": 0.23, "isotope": "2H", "quadrupole_coupling_size_MHz": 0.201, "highest_NQR_line_MHz": 0.162}, "H2": {"Vzz_1e21_V_per_m2": 2.26, "asymmetry": 0.15, "isotope": "2H", "quadrupole_coupling_size_MHz": 0.156, "highest_NQR_line_MHz": 0.123}, "S": {"Vzz_1e21_V_per_m2": -6.41, "asymmetry": 0.76, "isotope": "33S", "quadrupole_coupling_size_MHz": 10.8, "highest_NQR_line_MHz": 5.88}, "O1": {"Vzz_1e21_V_per_m2": 11.7, "asymmetry": 0.19, "Vzz_axis": "towards a neighbouring S", "isotope": "17O", "quadrupole_coupling_size_MHz": 7.24, "highest_NQR_line_MHz": 2.16}, "O2": {"Vzz_1e21_V_per_m2": 29.0, "asymmetry": 0.67, "Vzz_axis": "towards a neighbouring O", "isotope": "17O", "quadrupole_coupling_size_MHz": 17.9, "highest_NQR_line_MHz": 5.01}, "O3": {"Vzz_1e21_V_per_m2": 25.6, "asymmetry": 0.94, "Vzz_axis": "at 14° to its shortest bond (to O)", "isotope": "17O", "quadrupole_coupling_size_MHz": 15.9, "highest_NQR_line_MHz": 4.24}, "O4": {"Vzz_1e21_V_per_m2": 12.5, "asymmetry": 0.12, "Vzz_axis": "towards a neighbouring S", "isotope": "17O", "quadrupole_coupling_size_MHz": 7.72, "highest_NQR_line_MHz": 2.31}, "O5": {"Vzz_1e21_V_per_m2": 14.8, "asymmetry": 0.65, "Vzz_axis": "at 48° to the line to its nearest atom, an H", "isotope": "17O", "quadrupole_coupling_size_MHz": 9.19, "highest_NQR_line_MHz": 2.57}}}, "structure": {"cell": {"a": 6.231, "b": 13.862, "c": 7.542}, "sites": [["H", "8c", 0.1634, 0.0771, 0.0864], ["H", "8c", 0.2073, 0.2325, 0.1289], ["S", "8c", 0.2293, 0.1177, 0.5636], ["O", "8c", 0.0253, 0.1193, 0.4791], ["O", "8c", 0.1048, 0.14, 0.0452], ["O", "8c", 0.1148, 0.6335, 0.3936], ["O", "8c", 0.1974, 0.5362, 0.6629], ["O", "8c", 0.2291, 0.7058, 0.6805]], "relaxed_in": "r²SCAN+rVV10", "starting_structure": "a calculated one from the Materials Project"}, "ground_state": {"method": "r²SCAN+rVV10", "program": "dft", "energy_above_hull_meV_per_atom": 141, "magnetic_order": "none"}, "notes_on_the_results": {"notes": ["By Löwdin's projections, O2's p orbital along the axis of Vzz holds 1.02 electrons, and the two across it 1.78 each on average; O3's p orbital along the axis of Vzz holds 1.07 electrons, and the two across it 1.73 each on average; O5's p orbital along the axis of Vzz holds 1.38 electrons, and the two across it 1.78 each on average. These counts move charge from anions to cations, so they compare only between sites with like neighbours, and to about 0.03 electron. In our tests such counts followed large changes of a gradient, but not always those of about 10%.", "Where the asymmetry is near 1, Vzz's sign and axis say little."]}, "run_times": {"this_property": ["r²SCAN+rVV10 single point with electric field gradients (64 atoms, 64 k-points): 42 s on 16 vCPUs (Intel Xeon).", "r²SCAN+rVV10 single point (64 atoms, 64 k-points): 47 s on 16 vCPUs (Intel Xeon).", "Together these used 24 vCPU-minutes."]}}